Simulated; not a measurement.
{"series": "The residual resistivity of amorphous Ti–C–N with about 25 at.% N", "what_changes": "the share of C, in place of Ti", "about": "These values are gathered from the members' own records, and the series may have further members that aren't given here. A pair of members is compared in the methods that have both. The methods disagree on it if two put it in opposite orders, each by more than any stated margin, and it's otherwise too close to tell if one is within that margin. Signs are counted likewise. A percentage is null where the mean size is within the margin. Agreement between methods doesn't show that they're right.", "quantities": [{"quantity": "the residual resistivity, in µΩ·cm", "methods_and_checks": ["The Kubo–Greenwood formula on plane-wave DFT in VASP, with our own extrapolation from an added scattering rate η to none, in three glasses of about 140 atoms that a learned potential quenched, with their atoms at rest after relaxations by a learned potential and then PBEsol. The cells' scatter leaves a value unsure by several per cent or more, in all the methods alike, so close members' order is unsure. We haven't tested the size of the glass's cell, or the speed of its quench. This method missed its lab check on glasses. r²SCAN (or PBEsol, for one with moments) was off by a factor of 1.5 on average, where our limit for passing is 1.35, against the measured resistivities of 14 amorphous alloys of transition metals with Si, Al or N. It was too low for 12 of them, and sevenfold too low for the richest in Si. It also put two of Ti with Si in the wrong order, among three pairs that differ only in composition. All were of two elements, only one had N, and none had Cu, Ru, Rh, Ir, B, C, O or two transition metals."], "members": [{"member": "15.0 at.% C", "note": "Up to 4 of a cell's light atoms ended within 1.6 Å of another, and so are bonded to each other. A glass began to crystallise in its first quench, and was cooled again faster. A relaxation stopped early, with forces of up to 0.43 eV/Å and pressures of up to 0.4 GPa.", "r²SCAN": 234.0, "PBEsol": 218.0, "LDA": 216.0}, {"member": "30.0 at.% C", "note": "Above about 300 µΩ·cm, localisation and the functionals' too small gaps matter, so the true value may be far higher. Up to 40 of a cell's light atoms ended within 1.6 Å of another, and so are bonded to each other.", "r²SCAN": 308.0, "PBEsol": 285.0, "LDA": 283.0}], "agreement": {"margin": 10.0, "all methods": {"on_each_member's_sign": {"agree": 2, "disagree": 0}, "on_each_pair's_order": {"agree": 1, "disagree": 0}}, "PBEsol against r²SCAN": {"on_each_member's_sign": {"agree": 2, "disagree": 0}, "on_each_pair's_order": {"agree": 1, "disagree": 0}, "mean_difference": -19.5, "mean_absolute_difference_as_percent_of_the_mean_size": 7.2, "mean_absolute_difference_in_changes_between_members_as_percent_of_their_mean_size": 9.5}, "LDA against r²SCAN": {"on_each_member's_sign": {"agree": 2, "disagree": 0}, "on_each_pair's_order": {"agree": 1, "disagree": 0}, "mean_difference": -21.5, "mean_absolute_difference_as_percent_of_the_mean_size": 7.9, "mean_absolute_difference_in_changes_between_members_as_percent_of_their_mean_size": 9.5}}}]}